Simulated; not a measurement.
{"formula": "ZrPdIn5", "space_group": "P4/mmm", "property": "Bader charges", "method": {"name": "r²SCAN, with Bader's analysis of the density", "program": "our DFT code", "known_error": "In our tests on over 100 crystals, our DFT code's and VASP's mean charges of an element differed by 0.01 e in the median, and by about 0.3 e at most, in perchlorates, where our DFT code's match a calculation with all the electrons."}, "notes": ["Sites are numbered by element in the order of the structure's list, and are given only where an element's atoms differ by 0.05 e or more.", "A Bader charge is not an oxidation state: in a salt it's usually smaller, and in an alloy it also counts how the atoms share the space.", "Our own script averages the atoms' charges, and gives any maximum of the density on a bond between two like atoms of a non-metal or metalloid to those atoms.", "Electrons between the atoms, as in an electride, count as an atom's unless the density has a maximum there."], "values": {"mean_charges_e": {"Zr": 1.19, "Pd": -0.83, "In": -0.07}, "charges_of_unlike_sites_e": {"In1": -0.33, "In2": -0.01}, "mean_basin_volumes_Å3": {"Zr": 17.7, "Pd": 20.6, "In": 23.4}}, "structure": {"cell": {"a": 4.654, "c": 7.171}, "sites": [["Zr", "1a", 0, 0, 0], ["Pd", "1b", 0, 0, 0.5], ["In", "1c", 0.5, 0.5, 0], ["In", "4i", 0, 0.5, 0.2899]], "relaxed_in": "r²SCAN", "starting_structure": "a calculated one from the Alexandria database"}, "ground_state": {"method": "r²SCAN", "program": "our DFT code", "energy_above_hull_meV_per_atom": 57, "magnetic_order": "none"}, "run_times": {"this_property": ["Our DFT code, r²SCAN single point with Bader charges (7 atoms, 576 k-points): 19 s on 4 vCPUs (AMD EPYC)."]}}